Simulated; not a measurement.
{"formula": "MnFeZn6", "space_group": "P4/mmm", "property": "Bader charges", "method": {"name": "r²SCAN, with Bader's analysis of the density", "program": "our DFT code", "known_error": "In our tests on over 100 crystals, our DFT code's and VASP's mean charges of an element differed by 0.01 e in the median, and by about 0.3 e at most, in perchlorates, where our DFT code's match a calculation with all the electrons."}, "notes": ["A Bader charge is not an oxidation state: in a salt it's usually smaller, and in an alloy it also counts how the atoms share the space.", "Our own script averages the atoms' charges, and gives any maximum of the density on a bond between two like atoms of a non-metal or metalloid to those atoms.", "Electrons between the atoms, as in an electride, count as an atom's unless the density has a maximum there.", "The remaining notes are on the crystal's structure and ground state.", "r²SCAN puts the magnetic metals Cr, Fe and Co too low in energy beside many of their compounds, so one that has been made can seem unstable, most of all where that element is among its competing phases.", "r²SCAN can give a metal moments that are too large, or that the real one lacks, and can choose the wrong order."], "values": {"mean_charges_e": {"Mn": 0.44, "Fe": 0.12, "Zn": -0.09}, "mean_basin_volumes_Å3": {"Mn": 12.6, "Fe": 12.9, "Zn": 13.7}}, "structure": {"cell": {"a": 5.381, "c": 3.714}, "sites": [["Mn", "1a", 0, 0, 0], ["Fe", "1c", 0.5, 0.5, 0], ["Zn", "2f", 0, 0.5, 0], ["Zn", "4k", 0.2544, 0.2544, 0.5]], "relaxed_in": "r²SCAN", "starting_structure": "a calculated one from the Alexandria database"}, "ground_state": {"method": "r²SCAN", "program": "our DFT code", "energy_above_hull_meV_per_atom": 4, "magnetic_order": "ferromagnetic"}, "run_times": {"this_property": ["Our DFT code, r²SCAN single point with Bader charges (8 atoms, 800 k-points, spin-polarised): 75 s on 4 vCPUs (AMD EPYC)."]}}